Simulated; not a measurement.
{"formula": "Ba3MgIrO6", "space_group": "R-3c", "property": "lattice thermal conductivity", "of": {"temperature_K": 600}, "method": {"name": "the phonons' Boltzmann equation with three-phonon, four-phonon and isotope scattering but none by spins, and wave-like tunnelling between branches, on forces from r²SCAN", "program": "The DFT code, phono3py 4.13 and FourPhonon 1.3, with our own scripts for the force constants", "known_error": "Our test against measurement left out runs that failed such a check."}, "notes": ["The crystal is taken as perfectly ordered, and any mixing of its elements on one kind of site, as in a solid solution, would usually lower the conductivity, and greatly if their masses differ widely.", "Wavevectors q are in the reciprocal axes of the conventional cell.", "The values leave out spin–orbit coupling.", "The remaining notes are on the crystal's structure and ground state.", "The ground state's two gaps alone don't show whether spin–orbit coupling has inverted the bands.", "The magnetic orders were compared without spin–orbit coupling, which is strong on Ir, and can change which is lowest.", "r²SCAN can choose the wrong magnetic order, or give one to a crystal that really has none."], "caution": "Some of these results are doubtful; see the notes after them.", "values": {"conductivity_W_per_m_K": null}, "structure": {"cell": {"a": 10.167, "c": 11.336}, "sites": [["Ba", "18e", 0.3632, 0, 0.25], ["Mg", "6a", 0, 0, 0.25], ["Ir", "6b", 0, 0, 0], ["O", "36f", 0.0172, 0.1615, 0.3845]], "relaxed_in": "r²SCAN", "starting_structure": "a guess, made by putting other elements into another crystal's structure, and relaxing or resizing it with learned potentials"}, "ground_state": {"method": "r²SCAN", "program": "dft", "energy_above_hull_meV_per_atom": 0, "magnetic_order": "ferromagnetic"}, "notes_on_the_results": {"notes": ["The conductivity isn't settled, since the fitted force constants miss the cubic forces by 46.4%, where the limit is 25%. That is a failure of the fit, which in a magnet or a metal can come of the electrons changing their state as the atoms move.", "Its phonons' widths are on average 13.5% of their frequencies, where we trust this perturbation theory only up to 8%. The solution itself came to 1.33 W/(m K), as a mean over directions. That and the figures below may be far off, and count as no values. In our tests, crystals that were too anharmonic mostly came out at 0.4 to 0.9 times their measured conductivities, but CuI at 4 times. The force constants were fitted to the forces in 62 randomly displaced supercells, without the long-range forces of Born charges, for which the crystal's gap in r²SCAN is too narrow.", "By direction, the solution came to 1.08 W/(m K) in the plane of a and b, and 1.84 along c.", "The forces are those of the ferromagnetic state that was calculated, at 0 K. Its spins then have less symmetry than the crystal, so the fit averages the force constants over their domains, and misses the harmonic forces by 10.2%. Heat that the spins carry is left out, and so is their scattering of phonons. That scattering would lower the lattice's part, above all where the spins are disordered. In our test at 300 K, MnF₂, MnO and MnTe, and NiO and Fe₂O₃ with a U, came out at 0.7 to 1.4 times their measured conductivities, but Cr₂O₃ at 3.4 times.", "The heat capacity is 2.58 MJ/(m³ K). In displacements as large as classical thermal motion's, the cubic forces are 25% of the harmonic ones. The strongest bonds set that figure, which says little of a loosely held atom. Over all the modes, most of which carry little heat, the phonons' widths are on average 13.5% of their frequencies. Four-phonon collisions make 9% of the scattering of those that carry the heat.", "Half of the heat is carried by phonons below 62 cm⁻¹, and nine tenths below 291, in a spectrum that reaches 612. Half is carried by free paths of over 3.4 nm, in modes that hold 1.5% of the heat capacity. Half is carried by phonons that are faster than 2.5 km/s, and half by those that live longer than 1.5 ps. These medians follow whichever modes still carry the heat, so more scattering can raise them.", "By frequency, in steps of 50 cm⁻¹ from zero, the shares of the heat are 38, 30, 11, 4, 5, 3, 2, 2 and 1%, with 4% above 450. By branch, counted from the lowest at each wavevector, the first 6 carry 12, 24, 25, 3, 1 and 1%, and the other 60 together 35%.", "These are the 8 modes with the largest shares of the heat on this mesh of 375 wavevectors, each with its number of equivalent wavevectors, its frequency, speed and lifetime, and their joint share: branch 3 at q = (1/5, 0, 0), ×6, 38 cm⁻¹, 4.7 km/s, 9.3 ps, 9.7%; branch 2 at q = (1/5, 0, 0), ×6, 18 cm⁻¹, 2.5 km/s, 12 ps, 3.6%; branch 3 at q = (1/5, 1/5, 0), ×6, 62 cm⁻¹, 4.0 km/s, 4.2 ps, 2.2%; branch 3 at q = (1/5, 1/5, 1/5), ×12, 63 cm⁻¹, 3.8 km/s, 2.1 ps, 1.9%; branch 2 at q = (1/5, 0, 1/5), ×6, 29 cm⁻¹, 3.5 km/s, 3.7 ps, 1.8%; branch 3 at q = (0, 0, 1/5), ×2, 30 cm⁻¹, 4.9 km/s, 6.0 ps, 1.8%; branch 2 at q = (0, 1/5, 1/5), ×6, 27 cm⁻¹, 3.4 km/s, 3.6 ps, 1.7%; branch 3 at q = (0, 1/5, 1/5), ×6, 41 cm⁻¹, 4.2 km/s, 2.4 ps, 1.7%. The modes nearest Γ also stand for the longer waves that the mesh misses, so their shares, and those of the lowest frequencies, depend on the mesh.", "It would be 7% higher without four-phonon scattering, the same with one isotope of each element, and 1% lower by relaxation times, which treat every collision as resisting the flow. Tunnelling between modes gives 39% of it, or 0.51 W/(m K), which is left out of the shares of the heat above. Our own correction for the longest sound waves, which phono3py's mesh samples poorly, gives 7% of the conductivity. In grains of 100 nm, whose walls scatter every phonon, it is 1.26 W/(m K), or 95% as much. That includes 0.51 W/(m K) of tunnelling, which was calculated again with the walls' scattering added to the modes' widths. Of the heat in those grains, tunnelling aside, half is carried below 63 cm⁻¹ and nine tenths below 303, and the lowest three branches carry 57%. With tunnelling, the conductivity within such a grain is 0.98 W/(m K) along a, 0.98 along b and 1.80 along c. Tunnelling isn't calculated again for the mean values without four-phonon scattering and with one isotope of each element, but is held at 0.51 W/(m K).", "By the fitted force constants, the lowest optical mode at Γ is 86 cm⁻¹, with 100% of its kinetic energy on Ba; and the lowest mode of the waves that double the cell, at q = (1/2, 0, 1/2), is 51 cm⁻¹, moving the atoms mostly perpendicular to c, with 64% of its kinetic energy on Ba, 21% on Ir and 11% on O. A mode can be low because its atoms are heavy, so these shares needn't show which atom is held most loosely.", "At 600 K its phonons are strongly damped. Heat then also shifts their frequencies, which is left out, and can change the value by a third or more.", "A separate calculation of its harmonic spectrum, by frozen waves, found no imaginary mode at its own wavevectors.", "The remaining notes are on the crystal's structure and ground state.", "A distortion to a lower symmetry strains the crystal by up to 0.9% and shifts atoms by up to 0.05 Å, which is averaged out in the structure that is given.", "Without a U, the gap in r²SCAN of a compound with moments on an open d shell can be several times too narrow."]}, "run_times": {"this_property": ["Drawing of randomly displaced supercells: 2 s on 4 vCPUs (AMD EPYC).", "r²SCAN single point, 68 runs (spin-polarised): from 59 s (66 atoms, 18 k-points) to 12 min (110 atoms, 36 k-points) on 16 vCPUs (AMD EPYC), summing to 4.2 h.", "phono3py and FourPhonon, phonon Boltzmann transport with three-phonon scattering and randomly sampled four-phonon processes, after a fit of force constants to given forces (22 atoms, 375 three-phonon q-points): 10 min on 16 vCPUs (AMD EPYC).", "Together these used 70 vCPU-hours."]}}